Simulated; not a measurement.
{"formula": "HgCd3Te4", "space_group": "I-42m", "property": "lattice thermal conductivity", "of": {"temperature_K": 600}, "method": {"name": "the phonons' Boltzmann equation with three-phonon, four-phonon and isotope scattering, and wave-like tunnelling between branches, on forces from r²SCAN+rVV10", "program": "The DFT code, phono3py 4.13 and FourPhonon 1.3, with our own scripts for the force constants", "known_error": "In our tests near 300 K, some in PBEsol, crystals that were too anharmonic for this method or had imaginary modes came out at 0.3 to 4 times the measured value."}, "notes": ["Hg and Cd are ordered here on sites with like surroundings, over which a real sample may mix them at random. The conductivity is the ordered model's. Scattering by disorder is left out, so the disordered alloy's may be several times lower, above all where it mixes unlike masses.", "Wavevectors q are in the reciprocal axes of the conventional cell.", "The values leave out spin–orbit coupling.", "The remaining notes are on the crystal's structure and ground state.", "Without spin–orbit coupling, a narrow gap in r²SCAN+rVV10 of a compound of Sb, Te, Hg or Tl can be too wide as well as too narrow.", "With spin–orbit coupling a gap in r²SCAN+rVV10 is usually too narrow, so it needn't be nearer the real one than the gap without."], "caution": "Some of these results are doubtful; see the notes after them.", "values": {"conductivity_W_per_m_K": null}, "structure": {"cell": {"a": 6.518, "c": 13.042}, "sites": [["Hg", "2a", 0, 0, 0], ["Cd", "2b", 0, 0, 0.5], ["Cd", "4d", 0, 0.5, 0.25], ["Te", "8i", 0.2494, 0.2494, 0.3747]], "relaxed_in": "r²SCAN+rVV10", "starting_structure": "a calculated one from the Alexandria database"}, "ground_state": {"method": "r²SCAN+rVV10", "program": "dft", "energy_above_hull_meV_per_atom": 3, "magnetic_order": "none"}, "notes_on_the_results": {"notes": ["The conductivity isn't settled, since in displacements as large as thermal motion's at 600 K the cubic forces are 35.9% of the harmonic ones, and we trust force constants of the lattice at rest only up to 30%. The fitted force constants give no imaginary phonon.", "Its phonons' widths are on average 11.4% of their frequencies, where we trust this perturbation theory only up to 8%. Without four-phonon scattering, whose calculated rates are unsure once they are so high, the mean width would be 6.0%. The solution itself came to 0.55 W/(m K), as a mean over directions. That and the figures below may be far off, and count as no values. In our tests, crystals that were too anharmonic mostly came out at 0.4 to 0.9 times their measured conductivities, but CuI at 4 times. The force constants were fitted to the forces in 140 randomly displaced supercells, with Born charges found by perturbation theory with r²SCAN.", "By direction, the solution came to 0.55 W/(m K) in the plane of a and b, and 0.55 along c.", "The heat capacity is 1.19 MJ/(m³ K). In displacements as large as classical thermal motion's, the cubic forces are 36% of the harmonic ones. The strongest bonds set that figure, which says little of a loosely held atom. Over all the modes, most of which carry little heat, the phonons' widths are on average 11.4% of their frequencies, and would be 6.0% without four-phonon scattering. Four-phonon collisions make 47% of the scattering of those that carry the heat.", "Half of the heat is carried by phonons below 18 cm⁻¹, and nine tenths below 75, in a spectrum that reaches 162 and whose widest gap runs from 114 to 122. Half is carried by free paths of over 11 nm, in modes that hold 0.70% of the heat capacity. Half is carried by phonons that are faster than 1.6 km/s, and half by those that live longer than 9.2 ps. These medians follow whichever modes still carry the heat, so more scattering can raise them.", "By frequency, in steps of 10 cm⁻¹ from zero, the shares of the heat are 22, 32, 7, 10, 6, 5, 6, 4 and 4%, with 4% above 90. By branch, counted from the lowest at each wavevector, the first 6 carry 29, 23, 7, 2, 2 and 3%, and the other 18 together 33%.", "These are the 8 modes with the largest shares of the heat on this mesh of 1,210 wavevectors, each with its number of equivalent wavevectors, its frequency, speed and lifetime, and their joint share: branch 1 at q = (1/11, 0, 0), ×4, 8 cm⁻¹, 1.6 km/s, 120 ps, 6.4%; branch 2 at q = (1/11, 0, 0), ×4, 8 cm⁻¹, 1.6 km/s, 100 ps, 5.6%; branch 2 at q = (1/11, 0, 1/5), ×8, 13 cm⁻¹, 1.7 km/s, 32 ps, 3.5%; branch 3 at q = (0, 0, 1/5), ×2, 15 cm⁻¹, 2.8 km/s, 35 ps, 3.4%; branch 1 at q = (1/11, 0, 1/5), ×8, 7 cm⁻¹, 1.1 km/s, 74 ps, 3.1%; branch 1 at q = (0, 0, 1/5), ×2, 8 cm⁻¹, 1.6 km/s, 100 ps, 3.0%; branch 2 at q = (0, 0, 1/5), ×2, 8 cm⁻¹, 1.6 km/s, 100 ps, 3.0%; branch 1 at q = (1/11, 1/11, 1/5), ×8, 10 cm⁻¹, 1.1 km/s, 49 ps, 2.2%. The modes nearest Γ also stand for the longer waves that the mesh misses, so their shares, and those of the lowest frequencies, depend on the mesh. The four-phonon rates are sampled at random, so the lifetime and share of a mode that is scattered mostly that way can be far off.", "It would be 116% higher without four-phonon scattering, the same with one isotope of each element, and 1% lower by relaxation times, which treat every collision as resisting the flow. The rise without four-phonon scattering is more than those collisions' share suggests, partly since it rests on modes with little other scattering, which are sampled coarsely. Tunnelling between modes gives 24% of it, or 0.13 W/(m K), which is left out of the shares of the heat above. Tunnelling isn't calculated again for any figure in grains, with one isotope or without four-phonon scattering. Our own correction for the longest sound waves, which phono3py's mesh samples poorly, gives 11% of the conductivity. In grains of 100 nm, whose walls scatter every phonon, it is 0.44 W/(m K), or 80% as much.", "At 600 K its phonons are strongly damped. Heat then also shifts their frequencies, which is left out, and can change the value by a third or more.", "A separate calculation of its harmonic spectrum, by frozen waves, found no imaginary mode at its own wavevectors."]}, "run_times": {"this_property": ["Drawing of randomly displaced supercells: 1 s on 4 vCPUs (Intel Xeon).", "r²SCAN+rVV10 single point, 110 runs: from 9 s (24 atoms, 12 k-points) to 26 s (40 atoms, 12 k-points) on 16 vCPUs (AMD EPYC), summing to 26 min.", "r²SCAN+rVV10 single point, 34 runs: from 18 s (24 atoms, 6 k-points) to 28 s (24 atoms, 2×2×2 k-mesh) on 4 vCPUs (AMD EPYC), summing to 13 min.", "r²SCAN DFPT permittivity and Born charges with their ground state (8 atoms, 147 k-points, 147-point k-mesh for the density and further k-points of its own for the field's response): 2.8 min on 4 vCPUs (Intel Xeon 6975P-C).", "phono3py and FourPhonon, phonon Boltzmann transport with three-phonon scattering and randomly sampled four-phonon processes, after a fit of force constants to given forces (8 atoms, 1,210 three-phonon q-points): 3.3 min on 16 vCPUs (Intel Xeon).", "Together these used 8.8 vCPU-hours."]}}